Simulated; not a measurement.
{"material": "amorphous SiO₂/largely crystalline HfO₂ with an oxide layer of In, at 10.9×10¹⁴ cations/cm²", "family": "thinner and thicker dipole layers between amorphous silica and largely crystalline hafnia", "design": {"dopant": "In", "codopant": null, "share": 50, "cations": 12}, "added_cations_1e14_per_cm2": {"In": 10.88}, "method": "Learned potentials made this structure. NEP89 quenched the two films, and PET-MAD relaxed them, and then, with every mass set to 25 u, melted the middle of the stack at 5000 K, held it at 3200 K for 4.5 ps, cooled it to 1400 K in 9 ps and then to 100 K, and relaxed it. r²SCAN at 500 eV (PAW, Γ point, dipole correction) then relaxed it for up to 12 steps, towards 0.12 eV/Å. Atoms tagged 0 stayed where the potentials put them, and those tagged 2 moved as one body. The undoped stacks' and crystalline oxides' values were calculated beforehand in the DFT code, with the same PAW files. A threshold shift is the vacuum step of a blank, which is the same stack with a layer of HfO₂, less this stack's. The blank's layer has as many cations as this one. What HSE06 adds to the blank is taken from a blank with eight. No cell was tested for whether bonds still join the silica to the hafnia.", "check_against_measurements": "At this dose the method failed its check. With La, Al and Y, mean shifts from the blank were 0.37 V off, where predicting no shift gives 0.29, though the three came out in the measured order. From the stack with no layer, which wasn't the check's zero, they were 0.20 V off. The measured values were interpolated or scaled from other doses, and the other elements and quantities are unchecked at this one. No measured shift was compared for In.", "limits": "There is no silicon channel, gate metal or fixed charge, and the layer was put at the interface by hand. The potentials have no explicit long-range electrostatics. PET-MAD's energies favour large dipoles more than r²SCAN's do, so it probably exaggerates differences between layers. The slab's free faces can set its gap. The melt's height is fixed by an assumed volume for each oxide, which the added thickness mostly repeats.", "note": "This is one small glass. Its step scatters from glass to glass by 0.6 to 1.2 V, depending on the layer, so only the mean of many is a prediction. A state's shares are as the DFT code divides it among the atoms, and another division would give other shares.", "zero_of_the_shifts": "The blank only adds HfO₂ to HfO₂, which should shift nothing, yet its vacuum step lies 0.41 ± 0.05 V from that of the stack with no layer, for an unknown cause. So the zero of these shifts is unsure by about that much, and those from the blank were mostly more negative than the measured ones. This layer's mean shift is negative from the blank and positive from the stack with no layer, so the calculation doesn't show which way it moves a threshold.", "threshold_shift_of_all_cells_V": {"mean": -0.212, "standard_error": 0.07, "cells": 126, "mean_from_the_stack_with_no_layer": 0.197}, "r2SCAN": {"vacuum_step_hafnia_less_silica_eV": -1.804, "slab_gap_eV": 2.639, "highest_filled_state_shares": {"O": 0.95, "Si": 0.0, "Hf": 0.01, "In": 0.04}, "lowest_empty_state_shares": {"O": 0.57, "Si": 0.03, "Hf": 0.03, "In": 0.36}, "threshold_shift_V": -0.041, "largest_force_left_eV_per_angstrom": 0.954, "dopants": {"In": {"effective_coordination_number": 4.71, "oxygen_bond_angstrom": 2.125, "share_of_its_oxygens_on_Si": 0.46, "share_of_its_oxygens_on_Hf": 0.49}}, "Si_O_Si_bridges": 39, "oxygens_on_one_Si": 18, "O_O_bonds": 0}, "structure_from_the_learned_potentials": {"cell_angstrom": [10.5, 10.5, 30.0], "elements": "O O Si O O O O Si Si O O Si O O O Si O O Si Si Si O O Si O O O Si O O Si Si O O O O O Si Si O O O Si Si O O Si O O Si O O O O O O O O O Si O Si Si O O O O Si Si O O Si O Hf O Hf O Hf Hf O O Hf Hf O O O O Hf O O O O O O O Hf O Hf O Hf O Hf O O Hf O O Hf O O O Hf O Hf O O O O O Hf O O O Hf O O O O Hf Hf O Hf Hf Hf O O O Hf O O O O O Hf O In O O O In O In O In O O In In In In O O O O In In O O O In In O O O", "tags": "011101000101001110010010000011001100010010101110111010100001101011110111112211121121222211222112111112122111222222221111121112121221121222211222111111111111111111111111111111", "positions_angstrom": [[2.293, 9.936, 7.078], [6.465, 8.823, 10.602], [5.377, 7.868, 11.35], [0.812, 0.964, 15.991], [10.026, 10.475, 7.283], [8.56, 6.864, 13.064], [7.614, 9.796, 5.974], [3.198, 8.731, 6.484], [0.568, 2.601, 8.551], [4.233, 0.075, 12.895], [9.346, 1.275, 5.186], [3.776, 10.147, 11.351], [1.461, 1.271, 8.559], [9.196, 4.045, 5.318], [6.856, 2.124, 13.888], [6.515, 5.756, 9.656], [5.087, 7.827, 15.593], [6.15, 9.936, 8.13], [1.002, 10.329, 7.978], [8.058, 2.906, 13.105], [3.392, 6.002, 7.36], [3.493, 7.612, 7.636], [3.271, 5.465, 16.267], [0.441, 7.893, 5.683], [5.853, 1.203, 6.168], [0.282, 7.858, 7.325], [1.754, 5.787, 7.426], [6.083, 5.442, 6.625], [7.904, 6.009, 10.53], [4.835, 0.227, 10.259], [0.398, 6.431, 8.135], [9.341, 2.633, 6.107], [6.282, 4.195, 9.759], [3.873, 2.894, 10.004], [2.081, 8.043, 5.411], [0.166, 2.857, 7.009], [4.703, 9.292, 6.002], [2.976, 4.188, 9.618], [6.062, 10.117, 6.513], [10.09, 9.16, 5.102], [2.873, 5.181, 10.862], [6.029, 2.026, 8.629], [1.238, 2.252, 16.893], [9.2, 10.286, 5.878], [0.848, 9.389, 9.302], [1.454, 3.76, 9.208], [0.848, 9.667, 10.875], [9.614, 5.577, 7.54], [10.099, 0.163, 11.255], [5.499, 2.814, 9.969], [9.756, 2.214, 9.483], [6.267, 6.156, 8.068], [1.321, 2.347, 13.151], [4.55, 5.86, 6.159], [2.218, 0.008, 11.217], [10.116, 6.56, 5.172], [7.469, 5.895, 5.852], [5.995, 3.833, 6.629], [8.076, 2.392, 7.087], [6.321, 10.19, 9.709], [3.876, 8.523, 11.267], [9.087, 5.544, 5.963], [9.045, 1.242, 10.562], [3.85, 4.76, 8.33], [8.324, 7.862, 15.734], [0.345, 6.595, 9.672], [5.38, 6.488, 10.554], [8.541, 5.587, 11.984], [6.465, 2.39, 7.111], [8.656, 2.127, 11.85], [10.01, 4.92, 11.936], [8.921, 9.348, 15.944], [2.998, 4.658, 21.216], [8.281, 0.71, 20.731], [4.697, 0.534, 22.888], [8.189, 1.796, 24.467], [5.412, 1.624, 19.241], [1.356, 5.801, 20.789], [9.822, 3.469, 19.55], [6.435, 2.947, 24.896], [10.296, 1.977, 20.776], [4.791, 6.424, 17.037], [9.935, 4.381, 23.365], [9.961, 9.872, 21.184], [4.696, 5.783, 22.883], [9.942, 0.505, 24.842], [1.186, 0.539, 22.884], [4.691, 7.043, 24.464], [10.073, 9.094, 17.098], [2.262, 7.688, 17.527], [9.944, 8.196, 24.894], [8.192, 8.512, 23.081], [4.694, 8.51, 23.076], [6.283, 4.578, 20.917], [4.421, 6.91, 18.927], [4.69, 1.796, 24.467], [9.672, 9.677, 14.46], [2.78, 8.384, 19.489], [8.696, 7.499, 19.669], [4.68, 6.005, 20.801], [5.068, 4.439, 17.757], [1.186, 1.796, 24.466], [1.772, 8.799, 14.534], [1.186, 3.263, 23.075], [1.188, 7.046, 24.461], [1.358, 10.012, 19.053], [3.009, 7.138, 21.045], [8.313, 5.34, 17.003], [6.446, 0.505, 24.839], [4.689, 3.257, 23.072], [2.938, 5.754, 24.827], [9.942, 9.633, 23.368], [8.185, 5.789, 22.884], [2.937, 4.376, 23.362], [8.186, 3.262, 23.077], [1.18, 5.787, 22.881], [0.163, 2.459, 18.049], [8.507, 10.326, 19.049], [10.062, 5.637, 16.211], [3.846, 3.461, 16.258], [3.528, 10.154, 16.087], [2.939, 8.194, 24.893], [4.269, 9.745, 19.096], [4.592, 0.493, 20.713], [2.896, 9.74, 21.254], [6.44, 5.754, 24.84], [6.281, 7.145, 21.075], [6.439, 8.195, 24.898], [9.917, 8.961, 19.26], [6.445, 9.629, 23.37], [8.197, 0.538, 22.886], [1.38, 0.714, 20.768], [7.911, 6.123, 20.778], [6.438, 4.38, 23.367], [3.984, 3.375, 14.341], [9.937, 2.947, 24.894], [2.939, 0.504, 24.835], [8.191, 7.043, 24.468], [2.938, 2.945, 24.892], [2.993, 1.748, 20.668], [5.376, 2.038, 16.355], [1.191, 8.513, 23.07], [9.936, 5.755, 24.837], [2.942, 9.629, 23.368], [8.227, 5.03, 18.994], [6.387, 3.424, 19.023], [0.914, 4.88, 19.006], [1.202, 6.069, 13.593], [0.735, 8.332, 11.797], [6.859, 7.219, 14.448], [0.873, 7.54, 19.877], [4.861, 2.111, 13.113], [5.926, 2.301, 11.425], [0.147, 0.979, 13.951], [9.24, 2.807, 14.286], [1.506, 3.608, 15.98], [1.211, 6.153, 11.412], [0.039, 7.808, 13.741], [1.371, 5.758, 17.145], [7.403, 1.905, 15.885], [8.023, 2.543, 19.919], [6.492, 10.339, 21.241], [9.926, 4.841, 21.183], [7.62, 4.441, 12.764], [4.501, 0.63, 17.583], [1.605, 9.491, 16.548], [7.963, 3.427, 17.068], [2.802, 2.081, 17.413], [7.828, 10.475, 16.192], [3.866, 8.973, 14.375], [0.614, 4.109, 13.9], [7.729, 0.47, 10.009], [6.619, 5.837, 16.095], [5.561, 7.801, 12.968]]}, "structure_after_r2SCAN": {"cell_angstrom": [10.5, 10.5, 30.0], "elements": "O O Si O O O O Si Si O O Si O O O Si O O Si Si Si O O Si O O O Si O O Si Si O O O O O Si Si O O O Si Si O O Si O O Si O O O O O O O O O Si O Si Si O O O O Si Si O O Si O Hf O Hf O Hf Hf O O Hf Hf O O O O Hf O O O O O O O Hf O Hf O Hf O Hf O O Hf O O Hf O O O Hf O Hf O O O O O Hf O O O Hf O O O O Hf Hf O Hf Hf Hf O O O Hf O O O O O Hf O In O O O In O In O In O O In In In In O O O O In In O O O In In O O O", "tags": "011101000101001110010010000011001100010010101110111010100001101011110111112211121121222211222112111112122111222222221111121112121221121222211222111111111111111111111111111111", "positions_angstrom": [[2.293, 9.936, 7.078], [6.442, 8.911, 10.596], [5.326, 7.957, 11.289], [1.08, 1.5, 15.707], [10.026, 10.475, 7.283], [8.566, 7.04, 13.064], [7.614, 9.796, 5.974], [3.198, 8.731, 6.484], [0.568, 2.601, 8.551], [4.283, 0.262, 12.724], [9.346, 1.275, 5.186], [3.769, 10.271, 11.228], [1.461, 1.271, 8.559], [9.196, 4.045, 5.318], [6.877, 2.416, 13.908], [6.538, 5.821, 9.661], [5.295, 8.387, 15.478], [6.15, 9.936, 8.13], [1.002, 10.329, 7.978], [8.051, 3.055, 12.982], [3.392, 6.002, 7.36], [3.493, 7.612, 7.636], [3.518, 5.932, 15.948], [0.441, 7.893, 5.683], [5.853, 1.203, 6.168], [0.282, 7.858, 7.325], [1.754, 5.787, 7.426], [6.083, 5.442, 6.625], [7.917, 6.143, 10.507], [4.832, 0.327, 10.148], [0.398, 6.431, 8.135], [9.341, 2.633, 6.107], [6.324, 4.252, 9.757], [3.909, 2.959, 10.065], [2.081, 8.043, 5.411], [0.166, 2.857, 7.009], [4.703, 9.292, 6.002], [2.972, 4.214, 9.63], [6.062, 10.117, 6.513], [10.09, 9.16, 5.102], [2.867, 5.248, 10.836], [6.029, 2.026, 8.629], [1.496, 2.788, 16.614], [9.2, 10.286, 5.878], [0.826, 9.425, 9.319], [1.467, 3.747, 9.213], [0.842, 9.779, 10.874], [9.614, 5.577, 7.54], [10.13, 0.324, 11.262], [5.531, 2.871, 9.948], [9.733, 2.26, 9.429], [6.267, 6.156, 8.068], [1.48, 2.635, 12.895], [4.55, 5.86, 6.159], [2.211, 0.134, 11.157], [10.116, 6.56, 5.172], [7.469, 5.895, 5.852], [5.995, 3.833, 6.629], [8.076, 2.392, 7.087], [6.326, 10.258, 9.683], [3.837, 8.639, 11.141], [9.087, 5.544, 5.963], [9.029, 1.315, 10.517], [3.85, 4.76, 8.33], [8.198, 8.461, 15.706], [0.34, 6.634, 9.664], [5.375, 6.555, 10.528], [8.577, 5.784, 11.972], [6.465, 2.39, 7.111], [8.61, 2.257, 11.73], [10.082, 5.193, 11.958], [9.042, 9.863, 15.73], [3.083, 5.144, 20.751], [8.368, 1.186, 20.277], [4.796, 1.05, 22.462], [8.288, 2.312, 24.04], [5.447, 2.213, 18.986], [1.462, 6.286, 20.353], [9.922, 3.955, 19.064], [6.534, 3.463, 24.469], [10.273, 2.496, 20.42], [4.791, 7.135, 16.927], [10.034, 4.898, 22.938], [10.089, 10.36, 20.747], [4.796, 6.3, 22.456], [10.041, 1.022, 24.415], [1.285, 1.055, 22.457], [4.79, 7.56, 24.038], [10.289, 9.572, 16.776], [2.748, 8.161, 17.164], [10.044, 8.713, 24.468], [8.292, 9.028, 22.654], [4.793, 9.027, 22.649], [6.452, 5.038, 20.69], [4.705, 7.79, 18.766], [4.789, 2.312, 24.041], [9.787, 9.959, 14.226], [2.978, 8.93, 19.211], [8.927, 7.795, 19.053], [4.801, 6.459, 20.355], [4.979, 5.286, 18.012], [1.286, 2.313, 24.039], [1.907, 9.181, 14.477], [1.285, 3.779, 22.648], [1.287, 7.563, 24.034], [1.497, 10.506, 18.617], [3.14, 7.598, 20.712], [8.567, 6.229, 16.808], [6.545, 1.022, 24.412], [4.788, 3.774, 22.646], [3.038, 6.27, 24.4], [10.041, 10.15, 22.941], [8.284, 6.306, 22.457], [3.037, 4.893, 22.935], [8.286, 3.778, 22.65], [1.28, 6.303, 22.454], [0.619, 2.77, 17.953], [8.546, 10.655, 18.688], [10.301, 6.819, 15.817], [4.276, 4.082, 16.134], [3.824, 10.833, 15.696], [3.038, 8.71, 24.466], [4.333, 10.4, 18.69], [4.644, 1.051, 20.356], [2.967, 10.272, 20.848], [6.539, 6.27, 24.414], [6.434, 7.597, 20.672], [6.538, 8.712, 24.471], [10.062, 9.398, 18.872], [6.544, 10.145, 22.943], [8.296, 1.055, 22.459], [1.407, 1.3, 20.316], [8.047, 6.617, 20.386], [6.537, 4.897, 22.94], [4.124, 3.572, 14.301], [10.036, 3.464, 24.468], [3.038, 1.021, 24.408], [8.29, 7.56, 24.042], [3.037, 3.462, 24.466], [3.024, 2.29, 20.338], [5.992, 3.007, 16.566], [1.29, 9.03, 22.644], [10.035, 6.271, 24.41], [3.041, 10.146, 22.941], [8.152, 5.472, 18.658], [6.426, 3.976, 18.81], [0.919, 5.443, 18.526], [1.478, 6.299, 13.497], [0.72, 8.494, 11.847], [6.915, 7.571, 14.313], [1.085, 8.044, 19.424], [4.919, 2.274, 13.04], [6.007, 2.336, 11.381], [0.333, 1.203, 13.66], [9.344, 2.912, 14.054], [1.418, 4.192, 15.762], [1.327, 6.431, 11.372], [0.221, 7.956, 13.912], [1.567, 6.291, 16.69], [7.958, 2.704, 15.811], [8.156, 2.906, 19.183], [6.572, 10.85, 20.829], [10.033, 5.315, 20.732], [7.659, 4.598, 12.67], [4.87, 1.216, 17.199], [1.893, 10.121, 16.413], [8.944, 4.355, 16.527], [3.111, 2.723, 17.036], [8.204, 11.213, 15.974], [3.953, 9.284, 14.214], [0.774, 4.354, 13.668], [7.756, 0.491, 9.972], [6.713, 6.256, 16.062], [5.46, 7.947, 12.909]]}, "run_times": ["melt and quench of 2 cells with the learned potential PET-MAD, 64 runs (174 atoms): 3,226 to 5,689 s each on 4 vCPUs (AMD EPYC, Intel Xeon).", "r²SCAN relaxation, 127 runs (174 atoms): 132 to 1,174 s each on 16 vCPUs (AMD EPYC, Intel Xeon).", "HSE06 single point, 4 runs (174 atoms): 539 to 1,012 s each on 16 vCPUs (AMD EPYC, Intel Xeon)."]}